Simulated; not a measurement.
{"formula": "Cs3AuO", "space_group": "P6_3/mmc", "property": "refractive index and optical absorption", "method": {"name": "r²SCAN+rVV10 by independent particles, moved to HSE06's gap, without excitons, local fields, phonons or spin–orbit coupling", "program": "dft", "known_error": "In our tests on 54 crystals with direct gaps over 1.2 eV, it missed the refractive index measured below the gap by 3% on average, while Abbe numbers were about a quarter too high, and absorption near the edge was often only half the measured."}, "notes": ["If p, d or f levels of Au form a band edge, spin–orbit coupling mixes them, which can brighten a weak or forbidden transition, though not one that parity forbids.", "The onsets share the error of HSE06's gap. In our tests on 150 semiconductors to which it gave 1 to 4 eV, HSE06 missed the measured gap by 0.3 eV on average, and was up to about 1 eV too narrow in ionic ones.", "The remaining notes are on the crystal's structure and ground state.", "In our tests on compounds of Rh, Ir, Pd, Pt or Au with oxygen or a halogen, the gap in r²SCAN+rVV10 was typically 30 to 50% narrower than HSE06's, which may itself be too wide."], "caution": "Some of these results are doubtful; see the notes after them.", "structure": {"cell": {"a": 7.7, "c": 6.928}, "sites": [["Cs", "6h", 0.8376, 0.6752, 0.25], ["Au", "2c", "1/3", "2/3", 0.25], ["O", "2a", 0, 0, 0]], "relaxed_in": "r²SCAN+rVV10", "starting_structure": "a measured one from the Crystallography Open Database"}, "values": {"refractive_index_at_long_wavelengths": 2.11, "electronic_permittivity": 4.45, "refractive_index_at_589_nm": 2.31, "refractive_index_at_589_nm_by_polarisation": {"across c": 2.26, "along c": 2.42}, "birefringence_at_long_wavelengths": 0.085, "birefringence_at_589_nm": 0.155, "abbe_number": null, "onset_of_direct_absorption_at_1_per_μm_eV": 2.56, "onset_above_band_gap_eV": 0.12, "onset_of_direct_absorption_at_10_per_μm_eV": 2.79, "direct_absorption_at_589_nm_per_μm": 0, "efficiency_of_an_ideal_solar_cell_0.5_μm_thick_by_direct_absorption_percent": 11.3}, "ground_state": {"method": "r²SCAN+rVV10", "program": "dft", "energy_above_hull_meV_per_atom": 0, "magnetic_order": "none"}, "notes_on_the_results": {"notes": ["Every transition is moved up by 0.79 eV, which makes the least direct gap 2.45 eV, as in HSE06. That is also its band gap, to within 0.02 eV.", "The transition across r²SCAN+rVV10's least direct gap, at M, is weak: its Kane energy 2|p|²/m is 0.04 eV, as a mean over polarisations (0.00 across c and 0.12 along c). The first transition at that point whose mean Kane energy is 1 eV or more lies 1.08 eV higher.", "The polarisations' onsets lie close together: their spread, from where one reaches 1 per μm to where all do, is 0.04 eV.", "Up to 9 eV, the mean ε₂, smoothed, has peaks of 2.9 at 2.9 eV, 5.6 at 3.6 eV and 6.7 at 5.4 eV.", "The mean index rises by 0.3123 from 656 to 486 nm, for an Abbe number of 4.2, which doesn't count, since the crystal absorbs at or near those wavelengths.", "Sunlight (AM1.5G) offers 6.9 mA/cm² above the band gap of 2.44 eV, of which a film 500 nm thick on a mirror, with no reflection at its front, absorbs 5.7. With only the radiative loss of a perfect absorber with that gap, a film's efficiency would be 11.3%.", "Spin–orbit coupling, which is left out, narrows the least direct gap by 0.08 eV, and may move the onsets by as much.", "The remaining notes are on the crystal's structure and ground state.", "Its volume ends 5% smaller than in the measured structure from which it began, which is beyond the usual error."]}, "run_times": {"this_property": ["HSE06 single point with band energies (10 atoms, 36 k-points, bands at 2 k-points): 20 s on 16 vCPUs (AMD EPYC).", "r²SCAN+rVV10 single point with independent-particle optics, 2 runs (10 atoms, 4×4×4 k-mesh): 23 s (1 k-point for the optics, 21 empty bands) and 4.5 min (61 empty bands) on 4 vCPUs (AMD EPYC).", "Together these used 25 vCPU-minutes."]}}